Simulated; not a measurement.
{"formula": "Mg2Sn3O8", "space_group": "P6_3mc", "property": "Seebeck coefficient against doping and temperature", "of": {"carriers": "electrons"}, "method": {"name": "Boltzmann equation at a constant relaxation time, on HSE06's bands with spin–orbit coupling, as our own script fitted them to its levels and r²SCAN's", "program": "The DFT code and BoltzTraP2 26.3.1", "known_error": "In our only tests with gaps over 1 eV in r²SCAN, on three oxides and TiCoSb, whose gaps reach 2.2 eV, it fell short of all 14 measured coefficients, typically by a third."}, "notes": ["BoltzTraP2 interpolated the bands from 55 k-points that symmetry leaves distinct, and misses further points near the edges by about 3 meV.", "Each mass is that of one parabolic band with as many electrons and the same conductivity or Seebeck coefficient.", "The values without an axis are for grains of all orientations side by side.", "While one sign of carrier conducts, the coefficient depends on how the relaxation time changes with energy, and not on its length. The second set of values has scattering in proportion to the density of states, which in doped crystals missed measurements by more, nearly always falling short, and sometimes had the wrong sign.", "The highest power factor is sought among the dopings of 10¹⁷ to 10²¹ per cm³ that give the coefficient the carriers' own sign, and leave the Fermi level within 0.5 eV of the gap.", "Doping only moves the Fermi level in the static crystal's bands, which is crude at 10²¹ per cm³. Phonon drag and polarons are left out, and whether the crystal can be so doped or so heated isn't calculated.", "The remaining notes are on the crystal's structure and ground state.", "The gap in r²SCAN is typically 20 to 30% too narrow, by our tests."], "caution": "Some of these results are doubtful; see the notes after them.", "values": {"net_doping_per_cm3": [1e+18, 1e+19, 1e+20, 1e+21], "seebeck_coefficient_microvolt_per_K": {"300 K": [-344, -160, -43, null], "600 K": [-434, -241, -84, null], "900 K": [-487, -292, -120, null]}, "seebeck_coefficient_with_scattering_by_density_of_states_microvolt_per_K": {"300 K": [-294, -121, -24, null], "600 K": [-385, -196, -51, null], "900 K": [-436, -243, -79, null]}, "seebeck_coefficient_by_axis_microvolt_per_K": {"a": {"300 K": [-344, -161, -44, null], "600 K": [-434, -241, -85, null], "900 K": [-488, -292, -121, null]}, "c": {"300 K": [-343, -160, -41, null], "600 K": [-432, -240, -81, null], "900 K": [-485, -290, -118, null]}}, "conductivity_over_relaxation_time_1e18_per_ohm_m_s": {"300 K": [0.089, 0.88, 8.3, null], "600 K": [0.087, 0.87, 8.2, null], "900 K": [0.085, 0.84, 8.0, null]}, "conductivity_over_relaxation_time_by_axis_1e18_per_ohm_m_s": {"a": {"300 K": [0.096, 0.95, 8.9, null], "600 K": [0.094, 0.93, 8.8, null], "900 K": [0.091, 0.91, 8.7, null]}, "c": {"300 K": [0.077, 0.76, 7.0, null], "600 K": [0.074, 0.74, 6.8, null], "900 K": [0.072, 0.71, 6.6, null]}}, "fermi_level_above_the_conduction_band_bottom_eV": {"300 K": [-0.04, 0.04, 0.24, null], "600 K": [-0.13, 0.0, 0.23, null], "900 K": [-0.24, -0.06, 0.21, null]}, "conductivity_mass_in_electron_masses": {"300 K": [0.31, 0.32, 0.34, null], "600 K": [0.32, 0.33, 0.35, null], "900 K": [0.33, 0.33, 0.35, null]}, "seebeck_mass_in_electron_masses": {"300 K": [0.31, 0.31, 0.31, null], "600 K": [0.31, 0.31, 0.32, null], "900 K": [0.32, 0.32, 0.32, null]}, "highest_power_factor_over_relaxation_time_1e10_W_per_m_K2_s": {"300 K": 2.3, "600 K": 6.4, "900 K": 12}, "doping_at_that_power_factor_per_cm3": {"300 K": 2e+19, "600 K": 4e+19, "900 K": 8e+19}, "seebeck_coefficient_at_that_power_factor_microvolt_per_K": {"300 K": -130, "600 K": -135, "900 K": -134}, "gap_of_these_bands_eV": 3.96}, "structure": {"cell": {"a": 6.245, "c": 9.33}, "sites": [["Mg", "2b", "1/3", "2/3", 0], ["Mg", "2b", "1/3", "2/3", 0.3733], ["Sn", "6c", 0.1644, 0.8356, 0.6597], ["O", "2a", 0, 0, 0.0455], ["O", "2b", "1/3", "2/3", 0.7798], ["O", "6c", 0.1692, 0.8308, 0.2618], ["O", "6c", 0.4817, 0.5183, 0.5326]], "relaxed_in": "r²SCAN", "starting_structure": "a calculated one from the Materials Project"}, "ground_state": {"method": "r²SCAN", "program": "dft", "energy_above_hull_meV_per_atom": 67, "magnetic_order": "none"}, "notes_on_the_results": {"notes": ["The bands are r²SCAN's, corrected by a fit to HSE06's own levels at 36 k-points. Near the edges the fit misses a point that is left out of it by about 8 meV, on average.", "The bands have a gap of 3.96 eV, against a gap of 2.89 eV in r²SCAN with spin–orbit coupling.", "Within 0.3 eV of their bottom, the conduction bands have minima at Γ (one valley). Near the valence band's top the fit misses one of HSE06's own levels by 42 meV.", "A null Seebeck coefficient at one doping is where the Fermi level would lie over 0.5 eV beyond the gap, which wasn't calculated.", "The remaining notes are on the crystal's structure and ground state.", "Learned potentials relaxed some other structures of this formula and put them higher, and DFT didn't calculate them, so one may still be lower."]}, "run_times": {"this_property": ["r²SCAN+SOC single point with band energies, 4 runs (26 atoms, 48 k-points): from 37 s (bands at 6 k-points) to 66 s (bands at 21 k-points) on 16 vCPUs, summing to 3.2 min.", "Gaussian-process model of a hybrid's correction to the bands, 3 runs: 1 to 2 s each on 4 vCPUs (AMD EPYC), summing to 5 s.", "HSE06+SOC single point with band energies, 5 runs (26 atoms, 18 k-points, bands at 6 k-points, light settings): 2.0 to 5.7 min each on 32 vCPUs, summing to 22 min.", "BoltzTraP2, band interpolation and Boltzmann transport (26 atoms, 48 bands, 55 irreducible k-points): 13 s on 4 vCPUs (AMD EPYC).", "BoltzTraP2, band interpolation and search for valleys (26 atoms, 48 bands, 55 irreducible k-points): 3 s on 4 vCPUs (AMD EPYC).", "Together these used 12 vCPU-hours."]}}